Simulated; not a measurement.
{"formula": "Y2CuZn3Ga4", "space_group": "P-4m2", "property": "electric field gradients and quadrupole couplings", "method": {"name": "r²SCAN", "program": "dft", "known_error": "In our tests on 74 crystals, 83 quadrupole couplings of various elements lay typically 10% from the measured ones, and within 25% four times in five, though small ones can be far off."}, "notes": ["The gradients are for atoms at rest. Vzz is the tensor's principal value of largest size. A coupling is the size of eQVzz/h, for the isotope's tabulated quadrupole moment Q (Stone, IAEA, INDC(NDS)-0833, 2021). A site's number counts its element's sites in the structure's order."], "caution": "Some of these results are doubtful; see the notes after them.", "values": {"sites": {"Y": {"Vzz_1e21_V_per_m2": 3.92, "asymmetry": 0.19}, "Cu": {"Vzz_1e21_V_per_m2": -1.17, "asymmetry": 0.0, "Vzz_axis": "along c", "isotope": "63Cu", "quadrupole_coupling_size_MHz": 6.24, "highest_NQR_line_MHz": 3.12}, "Zn1": {"Vzz_1e21_V_per_m2": -1.51, "asymmetry": 0.0, "isotope": "67Zn", "quadrupole_coupling_size_MHz": 4.45, "highest_NQR_line_MHz": 1.33}, "Zn2": {"Vzz_1e21_V_per_m2": -0.77, "asymmetry": 0.14, "isotope": "67Zn", "quadrupole_coupling_size_MHz": 2.28, "highest_NQR_line_MHz": 0.681}, "Ga1": {"Vzz_1e21_V_per_m2": -5.75, "asymmetry": 0.0, "isotope": "69Ga", "quadrupole_coupling_size_MHz": 23.8, "highest_NQR_line_MHz": 11.9}, "Ga2": {"Vzz_1e21_V_per_m2": -5.59, "asymmetry": 0.0, "isotope": "69Ga", "quadrupole_coupling_size_MHz": 23.1, "highest_NQR_line_MHz": 11.6}, "Ga3": {"Vzz_1e21_V_per_m2": 0.89, "asymmetry": 0.81, "isotope": "69Ga", "quadrupole_coupling_size_MHz": 3.66, "highest_NQR_line_MHz": 2.02}}}, "structure": {"cell": {"a": 4.093, "c": 10.535}, "sites": [["Y", "2g", 0, 0.5, 0.2433], ["Cu", "1a", 0, 0, 0], ["Zn", "1b", 0.5, 0.5, 0], ["Zn", "2g", 0, 0.5, 0.642], ["Ga", "1c", 0.5, 0.5, 0.5], ["Ga", "1d", 0, 0, 0.5], ["Ga", "2g", 0, 0.5, 0.8695]], "relaxed_in": "r²SCAN", "starting_structure": "a calculated one from the Alexandria database"}, "ground_state": {"method": "r²SCAN", "program": "dft", "energy_above_hull_meV_per_atom": 31, "magnetic_order": "none"}, "notes_on_the_results": {"notes": ["By Löwdin's projections, Cu's d orbitals hold 9.71 electrons, and dxy + dx²−y² − (dxz + dyz)/2 − dz² is +0.02, with z along the axis of Vzz. These counts move charge from anions to cations, so they compare only between sites with like neighbours, and to about 0.03 electron. A positive imbalance makes Vzz more positive, but uneven p orbitals, which aren't counted, often outweigh it.", "At Y, Zn1, Zn2, Ga1, Ga2 and Ga3, a coarser mesh of k-points may change the gradient by up to a quarter, or by 0.04 × 10²¹ V/m² where it is small.", "Where the asymmetry is near 1, Vzz's sign and axis say little."]}, "run_times": {"this_property": ["r²SCAN single point with electric field gradients (10 atoms, 2,250 k-points): 31 s on 16 vCPUs (AMD EPYC).", "r²SCAN single point with electric field gradients (10 atoms, 1,024 k-points): 63 s on 4 vCPUs (AMD EPYC).", "r²SCAN single point (10 atoms, 486 k-points): 58 s on 4 vCPUs (AMD EPYC).", "Together these used 16 vCPU-minutes."]}}